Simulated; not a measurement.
{"material": "amorphous Zn₀.₆Ti₀.₄O₁.₀₂N₀.₂₅ on 4H-SiC", "family": "amorphous insulators on GaN and silicon carbide", "design": {"channel": "4H-SiC", "host": "Zn", "guest": "Ti", "share": 0.4, "nitrogen": 0.2}, "what": "one periodic stack of amorphous Zn₀.₆Ti₀.₄O₁.₀₂N₀.₂₅ and 4H-SiC(0001), with two interfaces", "formula": "Ti20Zn30C120H24N14O61Si120", "method": "Quenched from the melt with the learned potential PET-MAD, and partly relaxed in r²SCAN with the channel's inner planes held. The barriers use this stack's line-up, HSE06 edges for the channel, and dielectric-dependent PBE0 edges for the vibrating glass. The channel is two mirrored halves, whose backs are capped with hydrogen and face each other across a gap.", "check_against_measurements": {"summary": "Barriers for holes were compared with 18 photoemission values from three groups, mostly of simple oxides on GaN. A change of insulator within one group's values was 0.63 eV off, against 1.03 eV for predicting no change, but among the metal oxides alone it was hardly better than predicting no change. Barriers for electrons failed the same check (1.6 eV off, no better than no change), and oxynitrides, the interface's own dipole and the other properties are unchecked.", "properties": {"barrier for holes": {"bar": "missed, with an error in a change of 0.63 eV, where 0.5 was allowed and predicting no change gives 1.03", "least_change_taken_as_resolved": "0.65 eV"}}, "failed": {"barrier for electrons": "an error in a change of 1.63 eV, against a bar of 0.50 and 1.60 for predicting no change"}}, "known_limit": "Against 12 measured cases on GaN and SiC, ten of this method's conduction edges were within about 0.8 eV, as often high as low. MgO's was about 3 eV too low, and that of an oxide of Al and Ti 1.5 eV too high. So a change in the barrier for electrons between insulators was no better than predicting none.", "caveats": ["By our own rule, a cell is partly crystallised if its cations' strongest Bragg peak is over half a perfect crystal's. Glassy ones have 0.15 to 0.4 of it, and some lie between.", "The hybrid's gaps of these glasses can miss those of real films by about 2 eV either way. Silica's is 9.9 eV against a measured 8.9 (Afanas'ev and Stesmans, 2000), and MgO's barriers on GaN are 2.3 eV for holes and 0.1 for electrons, against a measured 1.2 and 2.8 (Supardan and colleagues, 2019)."], "quench_ps": 13.8, "partly_crystallised": false, "strongest_bragg_peak_of_the_cations": 0.37, "barriers_ev": {"electrons": -0.304, "holes": 1.153}, "r2scan_gap_at_one_k_point_ev": 1.999, "largest_force_left_ev_angstrom": 0.067, "structure_from_learned_potential": {"lattice_angstrom": [[9.228, 5.328, 0.0], [-9.228, 5.328, 0.0], [0.0, 0.0, 45.709]], "sites_fractional": [["Si", 0.9978, 0.4991, 0.5997], ["Si", 0.1643, 0.8354, 0.6004], ["Si", 0.9979, 0.0041, 0.5995], ["Si", 0.1656, 0.3359, 0.5993], ["Si", 0.3323, 0.6695, 0.5991], ["Si", 0.3303, 0.1691, 0.5997], ["Si", 0.4965, 0.5026, 0.5994], ["Si", 0.6621, 0.8355, 0.5998], ["Si", 0.4972, 0.002, 0.5997], ["Si", 0.6687, 0.3405, 0.6003], ["Si", 0.8317, 0.6687, 0.5996], ["Si", 0.8346, 0.1701, 0.5996], ["C", 0.1645, 0.6681, 0.5866], ["C", 0.3313, 0.002, 0.5863], ["C", 0.1655, 0.1693, 0.5853], ["C", 0.3313, 0.5029, 0.5853], ["C", 0.4972, 0.8359, 0.5856], ["C", 0.4996, 0.3358, 0.5867], ["C", 0.6645, 0.6691, 0.5863], ["C", 0.8303, 0.0014, 0.586], ["C", 0.6659, 0.1701, 0.5869], ["C", 0.8335, 0.5026, 0.5856], ["C", 0.9989, 0.8365, 0.5862], ["C", 0.9992, 0.3347, 0.5853], ["Si", 0.1661, 0.6668, 0.5448], ["Si", 0.3327, 0.0002, 0.5447], ["Si", 0.1665, 0.1671, 0.5444], ["Si", 0.3329, 0.5005, 0.5443], ["Si", 0.4995, 0.8337, 0.5444], ["Si", 0.5, 0.3337, 0.5449], ["Si", 0.6663, 0.6672, 0.5448], ["Si", 0.8328, 0.0002, 0.5446], ["Si", 0.6666, 0.1674, 0.5449], ["Si", 0.8334, 0.5002, 0.5445], ["Si", 1.0, 0.8339, 0.5448], ["Si", 0.9998, 0.3335, 0.5444], ["C", 0.1667, 0.5, 0.5308], ["C", 0.3333, 0.8333, 0.5308], ["C", 0.1667, 1.0, 0.5308], ["C", 0.3333, 0.3333, 0.5308], ["C", 0.5, 0.6667, 0.5308], ["C", 0.5, 0.1667, 0.5308], ["C", 0.6667, 0.5, 0.5308], ["C", 0.8333, 0.8333, 0.5308], ["C", 0.6667, 1.0, 0.5308], ["C", 0.8333, 0.3333, 0.5308], ["C", 0.0, 0.6667, 0.5308], ["C", 0.0, 0.1667, 0.5308], ["Si", 0.1667, 0.5, 0.4894], ["Si", 0.3333, 0.8333, 0.4894], ["Si", 0.1667, 1.0, 0.4894], ["Si", 0.3333, 0.3333, 0.4894], ["Si", 0.5, 0.6667, 0.4894], ["Si", 0.5, 0.1667, 0.4894], ["Si", 0.6667, 0.5, 0.4894], ["Si", 0.8333, 0.8333, 0.4894], ["Si", 0.6667, 1.0, 0.4894], ["Si", 0.8333, 0.3333, 0.4894], ["Si", 0.0, 0.6667, 0.4894], ["Si", 0.0, 0.1667, 0.4894], ["C", 0.1667, 0.6667, 0.4756], ["C", 0.3333, 0.0, 0.4756], ["C", 0.1667, 0.1667, 0.4756], ["C", 0.3333, 0.5, 0.4756], ["C", 0.5, 0.8333, 0.4756], ["C", 0.5, 0.3333, 0.4756], ["C", 0.6667, 0.6667, 0.4756], ["C", 0.8333, 0.0, 0.4756], ["C", 0.6667, 0.1667, 0.4756], ["C", 0.8333, 0.5, 0.4756], ["C", 0.0, 0.8333, 0.4756], ["C", 0.0, 0.3333, 0.4756], ["Si", 0.1667, 0.6667, 0.4343], ["Si", 0.3333, 0.0, 0.4343], ["Si", 0.1667, 0.1667, 0.4343], ["Si", 0.3333, 0.5, 0.4343], ["Si", 0.5, 0.8333, 0.4343], ["Si", 0.5, 0.3333, 0.4343], ["Si", 0.6667, 0.6667, 0.4343], ["Si", 0.8333, 0.0, 0.4343], ["Si", 0.6667, 0.1667, 0.4343], ["Si", 0.8333, 0.5, 0.4343], ["Si", 0.0, 0.8333, 0.4343], ["Si", 0.0, 0.3333, 0.4343], ["C", 1.0, 0.5, 0.4206], ["C", 0.1667, 0.8333, 0.4206], ["C", 0.0, 0.0, 0.4206], ["C", 0.1667, 0.3333, 0.4206], ["C", 0.3333, 0.6667, 0.4206], ["C", 0.3333, 0.1667, 0.4206], ["C", 0.5, 0.5, 0.4206], ["C", 0.6667, 0.8333, 0.4206], ["C", 0.5, 1.0, 0.4206], ["C", 0.6667, 0.3333, 0.4206], ["C", 0.8333, 0.6667, 0.4206], ["C", 0.8333, 0.1667, 0.4206], ["Si", 1.0, 0.5, 0.3792], ["Si", 0.1667, 0.8333, 0.3792], ["Si", 0.0, 0.0, 0.3792], ["Si", 0.1667, 0.3333, 0.3792], ["Si", 0.3333, 0.6667, 0.3792], ["Si", 0.3333, 0.1667, 0.3792], ["Si", 0.5, 0.5, 0.3792], ["Si", 0.6667, 0.8333, 0.3792], ["Si", 0.5, 1.0, 0.3792], ["Si", 0.6667, 0.3333, 0.3792], ["Si", 0.8333, 0.6667, 0.3792], ["Si", 0.8333, 0.1667, 0.3792], ["C", 0.1667, 0.6667, 0.3654], ["C", 0.3333, 0.0, 0.3654], ["C", 0.1667, 0.1667, 0.3654], ["C", 0.3333, 0.5, 0.3654], ["C", 0.5, 0.8333, 0.3654], ["C", 0.5, 0.3333, 0.3654], ["C", 0.6667, 0.6667, 0.3654], ["C", 0.8333, 0.0, 0.3654], ["C", 0.6667, 0.1667, 0.3654], ["C", 0.8333, 0.5, 0.3654], ["C", 0.0, 0.8333, 0.3654], ["C", 0.0, 0.3333, 0.3654], ["H", 0.1667, 0.6667, 0.342], ["H", 0.3333, 0.0, 0.342], ["H", 0.1667, 0.1667, 0.342], ["H", 0.3333, 0.5, 0.342], ["H", 0.5, 0.8333, 0.342], ["H", 0.5, 0.3333, 0.342], ["H", 0.6667, 0.6667, 0.342], ["H", 0.8333, 0.0, 0.342], ["H", 0.6667, 0.1667, 0.342], ["H", 0.8333, 0.5, 0.342], ["H", 0.0, 0.8333, 0.342], ["H", 0.0, 0.3333, 0.342], ["Si", 0.0013, 0.5013, 0.9994], ["Si", 0.1699, 0.8378, 0.0001], ["Si", 0.0041, 0.9988, 0.0004], ["Si", 0.1663, 0.3333, 0.0017], ["Si", 0.3386, 0.6694, 0.9989], ["Si", 0.3377, 0.1716, 0.0008], ["Si", 0.4999, 0.4998, 0.9999], ["Si", 0.6677, 0.8338, 0.9991], ["Si", 0.4957, 0.999, 0.9996], ["Si", 0.6683, 0.3328, 0.0013], ["Si", 0.8352, 0.6676, 0.9983], ["Si", 0.8307, 0.1648, 0.9994], ["C", 0.1693, 0.6682, 0.0123], ["C", 0.3335, 0.0026, 0.0141], ["C", 0.1686, 0.1673, 0.0142], ["C", 0.3341, 0.5013, 0.0137], ["C", 0.5018, 0.8348, 0.0135], ["C", 0.503, 0.3357, 0.0144], ["C", 0.668, 0.6673, 0.0127], ["C", 0.8357, 0.9999, 0.0129], ["C", 0.6651, 0.1647, 0.0138], ["C", 0.8355, 0.5009, 0.0133], ["C", 0.0012, 0.8324, 0.0138], ["C", 0.9984, 0.3338, 0.0134], ["Si", 0.1671, 0.6668, 0.0546], ["Si", 0.3333, 0.0004, 0.0552], ["Si", 0.1669, 0.1665, 0.0554], ["Si", 0.3338, 0.5007, 0.0551], ["Si", 0.5004, 0.8335, 0.0548], ["Si", 0.5005, 0.3338, 0.0554], ["Si", 0.6671, 0.667, 0.0545], ["Si", 0.8335, 0.9998, 0.0547], ["Si", 0.6663, 0.166, 0.055], ["Si", 0.8339, 0.5004, 0.0549], ["Si", 0.9999, 0.833, 0.055], ["Si", 0.9992, 0.3335, 0.055], ["C", 0.1667, 0.5, 0.0687], ["C", 0.3333, 0.8333, 0.0687], ["C", 0.1667, 1.0, 0.0687], ["C", 0.3333, 0.3333, 0.0687], ["C", 0.5, 0.6667, 0.0687], ["C", 0.5, 0.1667, 0.0687], ["C", 0.6667, 0.5, 0.0687], ["C", 0.8333, 0.8333, 0.0687], ["C", 0.6667, 1.0, 0.0687], ["C", 0.8333, 0.3333, 0.0687], ["C", 0.0, 0.6667, 0.0687], ["C", 0.0, 0.1667, 0.0687], ["Si", 0.1667, 0.5, 0.1102], ["Si", 0.3333, 0.8333, 0.1102], ["Si", 0.1667, 1.0, 0.1102], ["Si", 0.3333, 0.3333, 0.1102], ["Si", 0.5, 0.6667, 0.1102], ["Si", 0.5, 0.1667, 0.1102], ["Si", 0.6667, 0.5, 0.1102], ["Si", 0.8333, 0.8333, 0.1102], ["Si", 0.6667, 1.0, 0.1102], ["Si", 0.8333, 0.3333, 0.1102], ["Si", 0.0, 0.6667, 0.1102], ["Si", 0.0, 0.1667, 0.1102], ["C", 0.1667, 0.6667, 0.124], ["C", 0.3333, 0.0, 0.124], ["C", 0.1667, 0.1667, 0.124], ["C", 0.3333, 0.5, 0.124], ["C", 0.5, 0.8333, 0.124], ["C", 0.5, 0.3333, 0.124], ["C", 0.6667, 0.6667, 0.124], ["C", 0.8333, 0.0, 0.124], ["C", 0.6667, 0.1667, 0.124], ["C", 0.8333, 0.5, 0.124], ["C", 0.0, 0.8333, 0.124], ["C", 0.0, 0.3333, 0.124], ["Si", 0.1667, 0.6667, 0.1653], ["Si", 0.3333, 0.0, 0.1653], ["Si", 0.1667, 0.1667, 0.1653], ["Si", 0.3333, 0.5, 0.1653], ["Si", 0.5, 0.8333, 0.1653], ["Si", 0.5, 0.3333, 0.1653], ["Si", 0.6667, 0.6667, 0.1653], ["Si", 0.8333, 0.0, 0.1653], ["Si", 0.6667, 0.1667, 0.1653], ["Si", 0.8333, 0.5, 0.1653], ["Si", 0.0, 0.8333, 0.1653], ["Si", 0.0, 0.3333, 0.1653], ["C", 1.0, 0.5, 0.1789], ["C", 0.1667, 0.8333, 0.1789], ["C", 0.0, 0.0, 0.1789], ["C", 0.1667, 0.3333, 0.1789], ["C", 0.3333, 0.6667, 0.1789], ["C", 0.3333, 0.1667, 0.1789], ["C", 0.5, 0.5, 0.1789], ["C", 0.6667, 0.8333, 0.1789], ["C", 0.5, 1.0, 0.1789], ["C", 0.6667, 0.3333, 0.1789], ["C", 0.8333, 0.6667, 0.1789], ["C", 0.8333, 0.1667, 0.1789], ["Si", 1.0, 0.5, 0.2203], ["Si", 0.1667, 0.8333, 0.2203], ["Si", 0.0, 0.0, 0.2203], ["Si", 0.1667, 0.3333, 0.2203], ["Si", 0.3333, 0.6667, 0.2203], ["Si", 0.3333, 0.1667, 0.2203], ["Si", 0.5, 0.5, 0.2203], ["Si", 0.6667, 0.8333, 0.2203], ["Si", 0.5, 1.0, 0.2203], ["Si", 0.6667, 0.3333, 0.2203], ["Si", 0.8333, 0.6667, 0.2203], ["Si", 0.8333, 0.1667, 0.2203], ["C", 0.1667, 0.6667, 0.2341], ["C", 0.3333, 0.0, 0.2341], ["C", 0.1667, 0.1667, 0.2341], ["C", 0.3333, 0.5, 0.2341], ["C", 0.5, 0.8333, 0.2341], ["C", 0.5, 0.3333, 0.2341], ["C", 0.6667, 0.6667, 0.2341], ["C", 0.8333, 0.0, 0.2341], ["C", 0.6667, 0.1667, 0.2341], ["C", 0.8333, 0.5, 0.2341], ["C", 0.0, 0.8333, 0.2341], ["C", 0.0, 0.3333, 0.2341], ["H", 0.1667, 0.6667, 0.2575], ["H", 0.3333, 0.0, 0.2575], ["H", 0.1667, 0.1667, 0.2575], ["H", 0.3333, 0.5, 0.2575], ["H", 0.5, 0.8333, 0.2575], ["H", 0.5, 0.3333, 0.2575], ["H", 0.6667, 0.6667, 0.2575], ["H", 0.8333, 0.0, 0.2575], ["H", 0.6667, 0.1667, 0.2575], ["H", 0.8333, 0.5, 0.2575], ["H", 0.0, 0.8333, 0.2575], ["H", 0.0, 0.3333, 0.2575], ["O", 0.7467, 0.6071, 0.8535], ["Zn", 0.6653, 0.1777, 0.6557], ["O", 0.5483, 0.1984, 0.8723], ["N", 0.215, 0.4625, 0.909], ["N", 0.5284, 0.642, 0.897], ["Zn", 0.5331, 0.6645, 0.9406], ["N", 0.5534, 0.9697, 0.9058], ["Ti", 0.5308, 0.3631, 0.9434], ["N", 0.4781, 0.6708, 0.6844], ["O", 0.8401, 0.2772, 0.9014], ["Ti", 0.5209, 0.5575, 0.7113], ["O", 0.0397, 0.5833, 0.8406], ["O", 0.0011, 0.5046, 0.9621], ["N", 0.1466, 0.2279, 0.7474], ["Ti", 0.1528, 0.159, 0.6578], ["Ti", 0.6962, 0.1371, 0.7133], ["Zn", 0.8611, 0.5605, 0.8258], ["N", 0.8197, 0.1608, 0.9619], ["O", 0.3236, 0.0545, 0.7358], ["Ti", 0.6189, 0.536, 0.8824], ["O", 0.0189, 0.0005, 0.9642], ["N", 0.1801, 0.7375, 0.746], ["Zn", 0.9588, 0.2394, 0.7578], ["Zn", 0.1538, 0.5111, 0.825], ["O", 0.3783, 0.3025, 0.9137], ["N", 0.1654, 0.3385, 0.6371], ["Ti", 0.8202, 0.0657, 0.816], ["Zn", 0.185, 0.5757, 0.9383], ["Ti", 0.3381, 0.8952, 0.7264], ["O", 0.8749, 0.8528, 0.6882], ["Zn", 0.1592, 0.6769, 0.6625], ["O", 0.1581, 0.3283, 0.966], ["Zn", 0.0468, 0.7756, 0.7697], ["O", 0.1864, 0.0421, 0.6837], ["Ti", 0.3272, 0.095, 0.8078], ["O", 0.6655, 0.5457, 0.6917], ["O", 0.6683, 0.2495, 0.7453], ["O", 0.682, 0.354, 0.6367], ["Zn", 0.0032, 0.6929, 0.9428], ["O", 0.4768, 0.502, 0.6348], ["O", 0.5062, 0.4119, 0.744], ["O", 0.0075, 0.0997, 0.8143], ["O", 0.4952, 0.0022, 0.6359], ["O", 0.842, 0.1808, 0.6357], ["O", 0.3383, 0.6745, 0.6358], ["O", 0.8055, 0.0875, 0.7349], ["Zn", 0.6475, 0.9969, 0.9444], ["Zn", 0.6559, 0.8976, 0.7548], ["Ti", 0.2277, 0.3215, 0.93], ["O", 0.6647, 0.4562, 0.9135], ["Zn", 0.8192, 0.9664, 0.6621], ["O", 0.149, 0.3656, 0.8535], ["Zn", 0.1881, 0.2327, 0.8336], ["O", 0.3181, 0.1655, 0.6356], ["Ti", 0.1751, 0.361, 0.7179], ["O", 0.4884, 0.085, 0.7997], ["O", 0.9814, 0.905, 0.7452], ["O", 0.1615, 0.4966, 0.6815], ["O", 0.0486, 0.2158, 0.6867], ["O", 0.1757, 0.8493, 0.9639], ["O", 0.3506, 0.6726, 0.9629], ["O", 0.5187, 0.9409, 0.7362], ["Ti", 0.3771, 0.4362, 0.7734], ["Zn", 0.3578, 0.9089, 0.9276], ["O", 0.4822, 0.9936, 0.9641], ["N", 0.8313, 0.6612, 0.6367], ["Zn", 0.9423, 0.1052, 0.9448], ["O", 0.9964, 0.4873, 0.6358], ["N", 0.7083, 0.9057, 0.7953], ["O", 0.6483, 0.843, 0.6354], ["O", 0.2694, 0.1036, 0.8469], ["Ti", 0.343, 0.5164, 0.8757], ["Zn", 0.2238, 0.5987, 0.7603], ["Zn", 0.8308, 0.33, 0.9429], ["O", 0.2895, 0.0314, 0.9073], ["Zn", 0.0236, 0.3077, 0.8878], ["O", 0.2422, 0.4882, 0.7914], ["N", 0.4941, 0.4908, 0.9621], ["O", 0.1691, 0.9607, 0.7918], ["Zn", 0.0104, 0.5748, 0.7219], ["N", 0.4412, 0.4053, 0.861], ["O", 0.8339, 0.2907, 0.6876], ["Ti", 0.3423, 0.5061, 0.6595], ["O", 0.3492, 0.186, 0.9647], ["O", 0.0714, 0.168, 0.912], ["Zn", 0.713, 0.5037, 0.7671], ["O", 0.3284, 0.6704, 0.86], ["O", 0.5346, 0.1558, 0.691], ["Zn", 0.0611, 0.0594, 0.7767], ["O", 0.0512, 0.423, 0.736], ["Ti", 0.5006, 0.8306, 0.6653], ["Zn", 0.492, 0.2435, 0.7245], ["Zn", 0.3556, 0.0353, 0.6653], ["O", 0.3369, 0.845, 0.6849], ["O", 0.3478, 0.5266, 0.7384], ["O", 0.3326, 0.2694, 0.7985], ["Zn", 0.1409, 0.669, 0.8746], ["O", 0.9734, 0.6273, 0.6833], ["O", 0.8389, 0.222, 0.7929], ["O", 0.6624, 0.9904, 0.6822], ["Ti", 0.0029, 0.3404, 0.6629], ["O", 0.6576, 0.7255, 0.735], ["O", 0.8419, 0.6689, 0.963], ["Zn", 0.7341, 0.7469, 0.7994], ["O", 0.8538, 0.6045, 0.737], ["N", 0.6888, 0.392, 0.8036], ["O", 0.7425, 0.0733, 0.8526], ["Zn", 0.1883, 0.0236, 0.9432], ["O", 0.664, 0.8356, 0.9629], ["O", 0.1541, 0.7176, 0.9141], ["N", 0.9979, 0.0129, 0.6372], ["O", 0.6661, 0.3302, 0.9649], ["O", 0.1641, 0.8342, 0.6365], ["O", 0.8725, 0.6894, 0.7938], ["Ti", 0.6733, 0.1321, 0.8825], ["Zn", 0.5517, 0.431, 0.825], ["Ti", 0.7915, 0.5268, 0.6636], ["O", 0.34, 0.3859, 0.6908], ["Ti", 0.3779, 0.1835, 0.8807], ["O", 0.5376, 0.5593, 0.7937], ["Zn", 0.9966, 0.8365, 0.6571], ["Ti", 0.6662, 0.2293, 0.7858], ["Zn", 0.1527, 0.0689, 0.7236], ["Zn", 0.5097, 0.8045, 0.8837], ["Ti", 0.8371, 0.7599, 0.7223]]}, "structure_after_r2scan": {"lattice_angstrom": [[9.228, 5.328, 0.0], [-9.228, 5.328, 0.0], [0.0, 0.0, 45.709]], "sites_fractional": [["Si", 0.9987, 0.4973, 0.5997], ["Si", 0.1651, 0.8334, 0.6002], ["Si", 0.9979, 0.0016, 0.5993], ["Si", 0.1659, 0.3337, 0.5991], ["Si", 0.3331, 0.6677, 0.5991], ["Si", 0.3311, 0.1671, 0.5996], ["Si", 0.4967, 0.5005, 0.5993], ["Si", 0.6622, 0.8335, 0.5996], ["Si", 0.4977, 0.0001, 0.5997], ["Si", 0.6691, 0.3386, 0.6002], ["Si", 0.832, 0.6666, 0.5995], ["Si", 0.8349, 0.1684, 0.5996], ["C", 0.1653, 0.6665, 0.5866], ["C", 0.3319, 0.0003, 0.5863], ["C", 0.166, 0.1673, 0.5853], ["C", 0.3318, 0.5013, 0.5853], ["C", 0.4976, 0.8343, 0.5856], ["C", 0.5001, 0.3342, 0.5867], ["C", 0.6647, 0.6673, 0.5863], ["C", 0.8305, 0.9998, 0.586], ["C", 0.6662, 0.1685, 0.5869], ["C", 0.8341, 0.5008, 0.5857], ["C", 0.9995, 0.8345, 0.5861], ["C", 0.9995, 0.3331, 0.5853], ["Si", 0.1663, 0.6665, 0.5448], ["Si", 0.3328, 0.9998, 0.5447], ["Si", 0.1665, 0.1667, 0.5444], ["Si", 0.3328, 0.5002, 0.5443], ["Si", 0.4994, 0.8334, 0.5444], ["Si", 0.5001, 0.3334, 0.5449], ["Si", 0.6663, 0.6668, 0.5447], ["Si", 0.8328, 0.9999, 0.5446], ["Si", 0.6666, 0.1671, 0.5449], ["Si", 0.8335, 0.4999, 0.5445], ["Si", 0.0, 0.8335, 0.5447], ["Si", 0.9999, 0.3332, 0.5443], ["C", 0.1667, 0.5, 0.5308], ["C", 0.3333, 0.8333, 0.5308], ["C", 0.1667, 1.0, 0.5308], ["C", 0.3333, 0.3333, 0.5308], ["C", 0.5, 0.6667, 0.5308], ["C", 0.5, 0.1667, 0.5308], ["C", 0.6667, 0.5, 0.5308], ["C", 0.8333, 0.8333, 0.5308], ["C", 0.6667, 1.0, 0.5308], ["C", 0.8333, 0.3333, 0.5308], ["C", 0.0, 0.6667, 0.5308], ["C", 0.0, 0.1667, 0.5308], ["Si", 0.1667, 0.5, 0.4894], ["Si", 0.3333, 0.8333, 0.4894], ["Si", 0.1667, 1.0, 0.4894], ["Si", 0.3333, 0.3333, 0.4894], ["Si", 0.5, 0.6667, 0.4894], ["Si", 0.5, 0.1667, 0.4894], ["Si", 0.6667, 0.5, 0.4894], ["Si", 0.8333, 0.8333, 0.4894], ["Si", 0.6667, 1.0, 0.4894], ["Si", 0.8333, 0.3333, 0.4894], ["Si", 0.0, 0.6667, 0.4894], ["Si", 0.0, 0.1667, 0.4894], ["C", 0.1667, 0.6667, 0.4756], ["C", 0.3333, 0.0, 0.4756], ["C", 0.1667, 0.1667, 0.4756], ["C", 0.3333, 0.5, 0.4756], ["C", 0.5, 0.8333, 0.4756], ["C", 0.5, 0.3333, 0.4756], ["C", 0.6667, 0.6667, 0.4756], ["C", 0.8333, 0.0, 0.4756], ["C", 0.6667, 0.1667, 0.4756], ["C", 0.8333, 0.5, 0.4756], ["C", 0.0, 0.8333, 0.4756], ["C", 0.0, 0.3333, 0.4756], ["Si", 0.1667, 0.6667, 0.4343], ["Si", 0.3333, 0.0, 0.4343], ["Si", 0.1667, 0.1667, 0.4343], ["Si", 0.3333, 0.5, 0.4343], ["Si", 0.5, 0.8333, 0.4343], ["Si", 0.5, 0.3333, 0.4343], ["Si", 0.6667, 0.6667, 0.4343], ["Si", 0.8333, 0.0, 0.4343], ["Si", 0.6667, 0.1667, 0.4343], ["Si", 0.8333, 0.5, 0.4343], ["Si", 0.0, 0.8333, 0.4343], ["Si", 0.0, 0.3333, 0.4343], ["C", 1.0, 0.5, 0.4206], ["C", 0.1667, 0.8333, 0.4206], ["C", 0.0, 0.0, 0.4206], ["C", 0.1667, 0.3333, 0.4206], ["C", 0.3333, 0.6667, 0.4206], ["C", 0.3333, 0.1667, 0.4206], ["C", 0.5, 0.5, 0.4206], ["C", 0.6667, 0.8333, 0.4206], ["C", 0.5, 1.0, 0.4206], ["C", 0.6667, 0.3333, 0.4206], ["C", 0.8333, 0.6667, 0.4206], ["C", 0.8333, 0.1667, 0.4206], ["Si", 1.0, 0.5, 0.3792], ["Si", 0.1667, 0.8333, 0.3792], ["Si", 0.0, 0.0, 0.3792], ["Si", 0.1667, 0.3333, 0.3792], ["Si", 0.3333, 0.6667, 0.3792], ["Si", 0.3333, 0.1667, 0.3792], ["Si", 0.5, 0.5, 0.3792], ["Si", 0.6667, 0.8333, 0.3792], ["Si", 0.5, 1.0, 0.3792], ["Si", 0.6667, 0.3333, 0.3792], ["Si", 0.8333, 0.6667, 0.3792], ["Si", 0.8333, 0.1667, 0.3792], ["C", 0.1667, 0.6667, 0.3654], ["C", 0.3333, 0.0, 0.3654], ["C", 0.1667, 0.1667, 0.3654], ["C", 0.3333, 0.5, 0.3654], ["C", 0.5, 0.8333, 0.3654], ["C", 0.5, 0.3333, 0.3654], ["C", 0.6667, 0.6667, 0.3654], ["C", 0.8333, 0.0, 0.3654], ["C", 0.6667, 0.1667, 0.3654], ["C", 0.8333, 0.5, 0.3654], ["C", 0.0, 0.8333, 0.3654], ["C", 0.0, 0.3333, 0.3654], ["H", 0.1667, 0.6667, 0.342], ["H", 0.3333, 0.0, 0.342], ["H", 0.1667, 0.1667, 0.342], ["H", 0.3333, 0.5, 0.342], ["H", 0.5, 0.8333, 0.342], ["H", 0.5, 0.3333, 0.342], ["H", 0.6667, 0.6667, 0.342], ["H", 0.8333, 0.0, 0.342], ["H", 0.6667, 0.1667, 0.342], ["H", 0.8333, 0.5, 0.342], ["H", 0.0, 0.8333, 0.342], ["H", 0.0, 0.3333, 0.342], ["Si", 0.0008, 0.4988, 0.9996], ["Si", 0.1693, 0.8355, 1.0], ["Si", 0.0035, 0.9963, 0.0006], ["Si", 0.1653, 0.3316, 0.0021], ["Si", 0.3383, 0.6681, 0.9989], ["Si", 0.3359, 0.1696, 0.0007], ["Si", 0.499, 0.4977, 0.9997], ["Si", 0.6675, 0.8318, 0.9991], ["Si", 0.4957, 0.9977, 0.9996], ["Si", 0.6681, 0.3304, 0.0015], ["Si", 0.8349, 0.6655, 0.9983], ["Si", 0.8305, 0.1626, 0.9996], ["C", 0.1689, 0.6666, 0.0123], ["C", 0.333, 0.0013, 0.0139], ["C", 0.1677, 0.1658, 0.0143], ["C", 0.3336, 0.4997, 0.0137], ["C", 0.5017, 0.8337, 0.0134], ["C", 0.5024, 0.3338, 0.0141], ["C", 0.6673, 0.6652, 0.0126], ["C", 0.8353, 0.9977, 0.013], ["C", 0.6649, 0.163, 0.0139], ["C", 0.835, 0.4991, 0.0133], ["C", 0.0008, 0.8302, 0.0138], ["C", 0.9979, 0.3319, 0.0137], ["Si", 0.167, 0.6665, 0.0545], ["Si", 0.3332, 0.0002, 0.0551], ["Si", 0.1668, 0.1661, 0.0554], ["Si", 0.3338, 0.5005, 0.055], ["Si", 0.5003, 0.8333, 0.0547], ["Si", 0.5003, 0.3335, 0.0553], ["Si", 0.6669, 0.6665, 0.0544], ["Si", 0.8334, 0.9993, 0.0547], ["Si", 0.6662, 0.1656, 0.0551], ["Si", 0.8339, 0.5001, 0.0548], ["Si", 0.9999, 0.8325, 0.0549], ["Si", 0.999, 0.3331, 0.0551], ["C", 0.1667, 0.5, 0.0687], ["C", 0.3333, 0.8333, 0.0687], ["C", 0.1667, 1.0, 0.0687], ["C", 0.3333, 0.3333, 0.0687], ["C", 0.5, 0.6667, 0.0687], ["C", 0.5, 0.1667, 0.0687], ["C", 0.6667, 0.5, 0.0687], ["C", 0.8333, 0.8333, 0.0687], ["C", 0.6667, 1.0, 0.0687], ["C", 0.8333, 0.3333, 0.0687], ["C", 0.0, 0.6667, 0.0687], ["C", 0.0, 0.1667, 0.0687], ["Si", 0.1667, 0.5, 0.1102], ["Si", 0.3333, 0.8333, 0.1102], ["Si", 0.1667, 1.0, 0.1102], ["Si", 0.3333, 0.3333, 0.1102], ["Si", 0.5, 0.6667, 0.1102], ["Si", 0.5, 0.1667, 0.1102], ["Si", 0.6667, 0.5, 0.1102], ["Si", 0.8333, 0.8333, 0.1102], ["Si", 0.6667, 1.0, 0.1102], ["Si", 0.8333, 0.3333, 0.1102], ["Si", 0.0, 0.6667, 0.1102], ["Si", 0.0, 0.1667, 0.1102], ["C", 0.1667, 0.6667, 0.124], ["C", 0.3333, 0.0, 0.124], ["C", 0.1667, 0.1667, 0.124], ["C", 0.3333, 0.5, 0.124], ["C", 0.5, 0.8333, 0.124], ["C", 0.5, 0.3333, 0.124], ["C", 0.6667, 0.6667, 0.124], ["C", 0.8333, 0.0, 0.124], ["C", 0.6667, 0.1667, 0.124], ["C", 0.8333, 0.5, 0.124], ["C", 0.0, 0.8333, 0.124], ["C", 0.0, 0.3333, 0.124], ["Si", 0.1667, 0.6667, 0.1653], ["Si", 0.3333, 0.0, 0.1653], ["Si", 0.1667, 0.1667, 0.1653], ["Si", 0.3333, 0.5, 0.1653], ["Si", 0.5, 0.8333, 0.1653], ["Si", 0.5, 0.3333, 0.1653], ["Si", 0.6667, 0.6667, 0.1653], ["Si", 0.8333, 0.0, 0.1653], ["Si", 0.6667, 0.1667, 0.1653], ["Si", 0.8333, 0.5, 0.1653], ["Si", 0.0, 0.8333, 0.1653], ["Si", 0.0, 0.3333, 0.1653], ["C", 1.0, 0.5, 0.1789], ["C", 0.1667, 0.8333, 0.1789], ["C", 0.0, 0.0, 0.1789], ["C", 0.1667, 0.3333, 0.1789], ["C", 0.3333, 0.6667, 0.1789], ["C", 0.3333, 0.1667, 0.1789], ["C", 0.5, 0.5, 0.1789], ["C", 0.6667, 0.8333, 0.1789], ["C", 0.5, 1.0, 0.1789], ["C", 0.6667, 0.3333, 0.1789], ["C", 0.8333, 0.6667, 0.1789], ["C", 0.8333, 0.1667, 0.1789], ["Si", 1.0, 0.5, 0.2203], ["Si", 0.1667, 0.8333, 0.2203], ["Si", 0.0, 0.0, 0.2203], ["Si", 0.1667, 0.3333, 0.2203], ["Si", 0.3333, 0.6667, 0.2203], ["Si", 0.3333, 0.1667, 0.2203], ["Si", 0.5, 0.5, 0.2203], ["Si", 0.6667, 0.8333, 0.2203], ["Si", 0.5, 1.0, 0.2203], ["Si", 0.6667, 0.3333, 0.2203], ["Si", 0.8333, 0.6667, 0.2203], ["Si", 0.8333, 0.1667, 0.2203], ["C", 0.1667, 0.6667, 0.2341], ["C", 0.3333, 0.0, 0.2341], ["C", 0.1667, 0.1667, 0.2341], ["C", 0.3333, 0.5, 0.2341], ["C", 0.5, 0.8333, 0.2341], ["C", 0.5, 0.3333, 0.2341], ["C", 0.6667, 0.6667, 0.2341], ["C", 0.8333, 0.0, 0.2341], ["C", 0.6667, 0.1667, 0.2341], ["C", 0.8333, 0.5, 0.2341], ["C", 0.0, 0.8333, 0.2341], ["C", 0.0, 0.3333, 0.2341], ["H", 0.1667, 0.6667, 0.2575], ["H", 0.3333, 0.0, 0.2575], ["H", 0.1667, 0.1667, 0.2575], ["H", 0.3333, 0.5, 0.2575], ["H", 0.5, 0.8333, 0.2575], ["H", 0.5, 0.3333, 0.2575], ["H", 0.6667, 0.6667, 0.2575], ["H", 0.8333, 0.0, 0.2575], ["H", 0.6667, 0.1667, 0.2575], ["H", 0.8333, 0.5, 0.2575], ["H", 0.0, 0.8333, 0.2575], ["H", 0.0, 0.3333, 0.2575], ["O", 0.7557, 0.5986, 0.8526], ["Zn", 0.6673, 0.1748, 0.6556], ["O", 0.5576, 0.1894, 0.8733], ["N", 0.2268, 0.4571, 0.9101], ["N", 0.5406, 0.6356, 0.8965], ["Zn", 0.5434, 0.662, 0.9399], ["N", 0.5557, 0.9597, 0.9061], ["Ti", 0.538, 0.3627, 0.9431], ["N", 0.4799, 0.6647, 0.6844], ["O", 0.8494, 0.2641, 0.9014], ["Ti", 0.5207, 0.55, 0.7109], ["O", 0.0428, 0.5622, 0.8414], ["O", 0.001, 0.5001, 0.9622], ["N", 0.1449, 0.2099, 0.7469], ["Ti", 0.1539, 0.1527, 0.6575], ["Ti", 0.6998, 0.1274, 0.7126], ["Zn", 0.8679, 0.5449, 0.8255], ["N", 0.8209, 0.1575, 0.962], ["O", 0.3247, 0.04, 0.7357], ["Ti", 0.6287, 0.5274, 0.8818], ["O", 0.0182, 0.9958, 0.9646], ["N", 0.1828, 0.7217, 0.7456], ["Zn", 0.96, 0.2236, 0.7578], ["Zn", 0.1681, 0.5014, 0.8262], ["O", 0.3889, 0.3007, 0.9133], ["N", 0.1668, 0.334, 0.6371], ["Ti", 0.8237, 0.049, 0.8161], ["Zn", 0.1862, 0.5671, 0.9388], ["Ti", 0.3398, 0.8812, 0.7262], ["O", 0.8779, 0.8471, 0.6883], ["Zn", 0.1582, 0.6703, 0.6617], ["O", 0.1553, 0.3263, 0.9663], ["Zn", 0.0491, 0.7593, 0.7688], ["O", 0.188, 0.0353, 0.6833], ["Ti", 0.3308, 0.0805, 0.8076], ["O", 0.6721, 0.5442, 0.6921], ["O", 0.6683, 0.2354, 0.7456], ["O", 0.6847, 0.3516, 0.6368], ["Zn", 0.0035, 0.6857, 0.9433], ["O", 0.4774, 0.4979, 0.6348], ["O", 0.5102, 0.4001, 0.7439], ["O", 0.0116, 0.085, 0.8144], ["O", 0.4967, 0.9992, 0.636], ["O", 0.8437, 0.1788, 0.6358], ["O", 0.3393, 0.67, 0.636], ["O", 0.8053, 0.075, 0.7349], ["Zn", 0.649, 0.9941, 0.9449], ["Zn", 0.659, 0.8847, 0.7543], ["Ti", 0.2437, 0.3197, 0.9324], ["O", 0.6747, 0.4515, 0.9136], ["Zn", 0.8188, 0.957, 0.6617], ["O", 0.1609, 0.3511, 0.8546], ["Zn", 0.1936, 0.2182, 0.8331], ["O", 0.3189, 0.1621, 0.6355], ["Ti", 0.1766, 0.3478, 0.7185], ["O", 0.4905, 0.068, 0.7992], ["O", 0.9822, 0.8862, 0.745], ["O", 0.1618, 0.4914, 0.6817], ["O", 0.0538, 0.2109, 0.6865], ["O", 0.175, 0.8453, 0.9637], ["O", 0.3511, 0.6717, 0.963], ["O", 0.5187, 0.9254, 0.7363], ["Ti", 0.3852, 0.4248, 0.7736], ["Zn", 0.3594, 0.9017, 0.9283], ["O", 0.4839, 0.9939, 0.964], ["N", 0.8338, 0.6601, 0.6367], ["Zn", 0.9514, 0.1101, 0.9458], ["O", 0.9997, 0.4849, 0.6359], ["N", 0.715, 0.8908, 0.7947], ["O", 0.6483, 0.8382, 0.6353], ["O", 0.2784, 0.0928, 0.8468], ["Ti", 0.3505, 0.5042, 0.8765], ["Zn", 0.2284, 0.5851, 0.7608], ["Zn", 0.8331, 0.3248, 0.9427], ["O", 0.2967, 0.0273, 0.9077], ["Zn", 0.0376, 0.2975, 0.8895], ["O", 0.2483, 0.4746, 0.792], ["N", 0.4909, 0.485, 0.9615], ["O", 0.1718, 0.9461, 0.792], ["Zn", 0.0136, 0.56, 0.7211], ["N", 0.4502, 0.3939, 0.861], ["O", 0.837, 0.2812, 0.6882], ["Ti", 0.3425, 0.4997, 0.6594], ["O", 0.3446, 0.1866, 0.9644], ["O", 0.0879, 0.1633, 0.9142], ["Zn", 0.7168, 0.4872, 0.7666], ["O", 0.3315, 0.6547, 0.8606], ["O", 0.5372, 0.1462, 0.6912], ["Zn", 0.0606, 0.0404, 0.7764], ["O", 0.0541, 0.4088, 0.7366], ["Ti", 0.5001, 0.8239, 0.6651], ["Zn", 0.4926, 0.2293, 0.7251], ["Zn", 0.3561, 0.0275, 0.6647], ["O", 0.3369, 0.8367, 0.6845], ["O", 0.3506, 0.513, 0.7389], ["O", 0.3378, 0.2555, 0.798], ["Zn", 0.1402, 0.6508, 0.8754], ["O", 0.9731, 0.6215, 0.6834], ["O", 0.8392, 0.2033, 0.7931], ["O", 0.6646, 0.983, 0.6821], ["Ti", 0.0067, 0.3353, 0.6626], ["O", 0.6616, 0.7136, 0.7349], ["O", 0.8401, 0.6633, 0.9629], ["Zn", 0.7424, 0.7325, 0.7994], ["O", 0.8579, 0.5896, 0.7371], ["N", 0.6923, 0.3766, 0.8034], ["O", 0.7409, 0.0534, 0.8526], ["Zn", 0.188, 0.0185, 0.9428], ["O", 0.665, 0.832, 0.9629], ["O", 0.1521, 0.7057, 0.9142], ["N", 0.9978, 0.0089, 0.6371], ["O", 0.666, 0.3253, 0.965], ["O", 0.1657, 0.8315, 0.6365], ["O", 0.8791, 0.6738, 0.7939], ["Ti", 0.6807, 0.1195, 0.8828], ["Zn", 0.5576, 0.4175, 0.825], ["Ti", 0.7933, 0.5248, 0.6631], ["O", 0.3438, 0.3818, 0.6906], ["Ti", 0.387, 0.177, 0.8806], ["O", 0.5442, 0.547, 0.7939], ["Zn", 0.9997, 0.8346, 0.657], ["Ti", 0.6682, 0.2131, 0.7857], ["Zn", 0.1517, 0.0512, 0.7235], ["Zn", 0.5155, 0.7948, 0.8839], ["Ti", 0.8371, 0.7418, 0.721]]}, "definitions": "The barrier for holes is the channel's valence edge less the insulator's, and that for electrons is the insulator's conduction edge less the channel's. By our own rule, the glass's valence edge passes over one filled level for every 20 anions, which in oxides usually puts it 0.2 to 0.7 eV under the highest, and with nitrogen can put it further. Its conduction edge passes over up to as many empty levels that are spread over fewer than ten atoms.", "run_times": ["r²SCAN and HSE06 on the channel's crystal (8 atoms): 8 s on 16 vCPUs (Intel Xeon).", "melt, quench and vibrations of the glass with PET-MAD, 6 runs (125 atoms): 2,116 to 4,149 s each on 4 vCPUs (AMD EPYC).", "r²SCAN relaxation of the glass in the DFT code, 6 runs (125 atoms): 330 to 1,389 s each on 16 vCPUs (AMD EPYC, Intel Xeon).", "levels of the glass in the DFT code, once with HSE06 and twice with dielectric-dependent PBE0, 6 runs (125 atoms): 456 to 1,159 s each on 16 vCPUs (AMD EPYC, Intel Xeon).", "melt and quench of the insulator on the channel with PET-MAD, 10 runs (293 atoms): 778 to 2,453 s each on 16 vCPUs (AMD EPYC, Intel Xeon).", "r²SCAN relaxation of the stack in the DFT code, 10 runs (389 atoms): 245 to 793 s each on 16 vCPUs (AMD EPYC, Intel Xeon)."]}